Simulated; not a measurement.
{"formula": "MnIn2OsO8", "space_group": "Cmmm", "property": "Mössbauer parameters", "of": {"nucleus": "189Os"}, "method": {"name": "r²SCAN", "program": "dft", "known_error": "These runs use the DFT code's usual PAW data, as the ground state did."}, "notes": ["The parameters are for atoms at rest. Velocities are for the γ ray of 36.2 keV. They are calculated without the U, on the structure and in the magnetic order that r²SCAN+U gave. The coupling is eQVzz, for the ground level's tabulated quadrupole moment Q of +860 mb (Stone, IAEA, INDC(NDS)-0833, 2021).", "The hyperfine field rests on the calculated magnetic order, leaves out its orbital and dipolar parts, which can be as large, and isn't given as a value. It has hardly been tested at this nucleus, and may be several times off.", "The isomer shift is against a source of ¹⁸⁹Ir, from the density at the nucleus by a straight line that is fitted to the measured shifts of 5 sites. So few sites, none of them in an alloy, make the known error itself unsure, and three of them are complex ions, which we calculated in salts of our own choice. We haven't compared this nucleus's calculated couplings with measured ones.", "Spin–orbit coupling is left out, which can move the gradients at and beside In and Os. In our tests it moved some heavy elements' by next to nothing, and Bi's in Bi₂Se₃ by over half.", "The gradients are those of the magnetic state, whose order, uneven filling of the orbitals or slight distortion can give a site a gradient or an asymmetry that the structure's symmetry forbids.", "The gradient at Os depends on how its open d shell is filled, which spin–orbit coupling, left out here, can change. In our tests on four salts of Fe with nearly degenerate d orbitals, the splittings were mostly 1.6 to 3 times too large.", "The remaining notes are on the crystal's structure and ground state.", "The ground state's two gaps alone don't show whether spin–orbit coupling has inverted the bands.", "The magnetic orders were compared without spin–orbit coupling, which is strong on Os, and can change which is lowest.", "r²SCAN+U can choose the wrong magnetic order, or give one to a crystal that really has none."], "caution": "The crystal's structure or ground state is in some doubt; see the notes after the results.", "values": {"sites": {"Os": {"isomer_shift_mm_per_s": -1.78, "quadrupole_coupling_mm_per_s": 16.2, "Vzz_1e21_V_per_m2": 22.8, "asymmetry": 0.69, "Vzz_axis": "along a (towards a neighbouring O)", "contact_hyperfine_field_T": null}}}, "structure": {"cell": {"a": 6.518, "b": 6.851, "c": 6.419}, "sites": [["Mn", "2a", 0, 0, 0], ["In", "4l", 0, 0.5, 0.2438], ["Os", "2d", 0, 0, 0.5], ["O", "4g", 0.2866, 0, 0], ["O", "4h", 0.2863, 0, 0.5], ["O", "8n", 0, 0.1813, 0.2799]], "relaxed_in": "r²SCAN+U (U = 1.7 eV on Mn)", "starting_structure": "a calculated one from the Alexandria database"}, "ground_state": {"method": "r²SCAN+U", "program": "dft", "energy_above_hull_meV_per_atom": 77, "magnetic_order": "antiferromagnetic", "kind_of_order_is_decided_in_this_method": false}, "notes_on_the_results": {"notes": ["At Os the calculation gives a contact hyperfine field of size 22.6 T.", "By Löwdin's projections in the DFT code, Os's d orbitals hold 5.44 electrons, and dxy + dx²−y² − (dxz + dyz)/2 − dz² is +0.26, with z along the axis of Vzz. These counts move charge from anions to cations, so they compare only between sites with like neighbours, and to about 0.03 electron. A positive imbalance makes Vzz more positive, but uneven p orbitals, which aren't counted, often outweigh it.", "The remaining notes are on the crystal's structure and ground state.", "The magnetic order is undecided, since the lowest states are too close to rank with confidence.", "The electrons with a U may settle in several states, and this is the lowest that a search found in this cell.", "The crystal has moments on Os, which has no U, and in our tests on such compounds so narrow a gap in r²SCAN+U was typically a seventh of HSE06's."]}, "run_times": {"this_property": ["r²SCAN single point with electric field gradients (24 atoms, 672 k-points, spin-polarised): 2.2 min on 16 vCPUs (Intel Xeon).", "r²SCAN single point with electric field gradients on a coarser k-mesh as a check (24 atoms, 320 k-points, spin-polarised): 79 s on 16 vCPUs (Intel Xeon).", "r²SCAN single point (24 atoms, 36 k-points, spin-polarised): 55 s on 4 vCPUs (Intel Xeon).", "r²SCAN single point, 2 runs (24 atoms, 320 k-points, spin-polarised): 93 s to 1.7 min each on 16 vCPUs (Intel Xeon).", "Together these used 1.9 vCPU-hours."]}}